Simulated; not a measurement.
{"formula": "YCu3As2", "space_group": "P-3m1", "property": "band gap", "method": {"name": "HSE06, without phonons or spin–orbit coupling", "program": "dft", "known_error": "In our tests HSE06 closed several narrow gaps, of up to 0.3 eV, and an optical one of 0.75 eV. A zero can also be false where the real crystal has a lower symmetry."}, "structure": {"cell": {"a": 4.09, "c": 6.714}, "sites": [["Y", "1a", 0, 0, 0], ["Cu", "1b", 0, 0, 0.5], ["Cu", "2d", "1/3", "2/3", 0.3558], ["As", "2d", "1/3", "2/3", 0.7471]], "relaxed_in": "r²SCAN", "starting_structure": "a calculated one from the Open Quantum Materials Database"}, "values": {"band_gap_eV": 0.0}, "ground_state": {"method": "r²SCAN", "program": "dft", "energy_above_hull_meV_per_atom": 65, "band_gap_eV": 0.0, "magnetic_order": "none"}, "notes_on_the_results": {"notes": ["The valence and conduction bands overlap, by at least 0.14 eV."]}, "run_times": {"this_property": ["HSE06 single point with band energies (6 atoms, 196 k-points, bands at 1 k-point): 12 s on 16 vCPUs (AMD EPYC)."]}}